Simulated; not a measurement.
{"formula": "HfCo4Si2", "space_group": "P4_2/mnm", "property": "electric field gradients and quadrupole couplings", "method": {"name": "r²SCAN", "program": "dft", "known_error": "In our tests on 74 crystals, none a known magnet or with a U, 83 quadrupole couplings lay typically 10% from the measured ones, but small ones can be far off, and in four salts with nearly degenerate d orbitals Fe's Mössbauer splittings were mostly 1.6 to 3 times too large."}, "notes": ["The gradients are for atoms at rest. Vzz is the tensor's principal value of largest size. A coupling is the size of eQVzz/h, for the isotope's tabulated quadrupole moment Q (Stone, IAEA, INDC(NDS)-0833, 2021).", "Spin–orbit coupling is left out, which can move the gradients at and beside Hf. In our tests it moved some heavy elements' by next to nothing, and Bi's in Bi₂Se₃ by over half.", "The gradients are those of the magnetic state, whose order, uneven filling of the orbitals or slight distortion can give a site a gradient or an asymmetry that the structure's symmetry forbids. Where it makes a site's atoms differ, the largest is given. An NQR line leaves out the hyperfine field of that order, which would split it.", "The remaining notes are on the crystal's structure and ground state.", "r²SCAN puts the magnetic metals Cr, Fe and Co too low in energy beside many of their compounds, so one that has been made can seem unstable, most of all where that element is among its competing phases.", "r²SCAN can give a metal moments that are too large, or that the real one lacks, and can choose the wrong order."], "caution": "Some of these results are doubtful; see the notes after them.", "values": {"sites": {"Hf": {"Vzz_1e21_V_per_m2": 10.2, "asymmetry": 0.11, "isotope": "177Hf", "quadrupole_coupling_size_MHz": 835, "highest_NQR_line_MHz": 179}, "Co": {"Vzz_1e21_V_per_m2": -1.71, "asymmetry": 0.04, "Vzz_axis": "at right angles to c (towards a neighbouring Si)", "isotope": "59Co", "quadrupole_coupling_size_MHz": 17.3, "highest_NQR_line_MHz": 3.71}, "Si": {"Vzz_1e21_V_per_m2": -1.18, "asymmetry": 0.34}}}, "structure": {"cell": {"a": 6.831, "c": 3.733}, "sites": [["Hf", "2a", 0, 0, 0], ["Co", "8i", 0.1524, 0.5921, 0], ["Si", "4f", 0.2846, 0.2846, 0]], "relaxed_in": "r²SCAN", "starting_structure": "a calculated one from the Alexandria database"}, "ground_state": {"method": "r²SCAN", "program": "dft", "energy_above_hull_meV_per_atom": 79, "magnetic_order": "ferromagnetic"}, "notes_on_the_results": {"notes": ["Among the atoms of Co, Vzz lies along 4 different directions.", "By Löwdin's projections, Co's d orbitals hold 7.84 electrons, and dxy + dx²−y² − (dxz + dyz)/2 − dz² is −0.09, with z along the axis of Vzz. These counts move charge from anions to cations, so they compare only between sites with like neighbours, and to about 0.03 electron. A positive imbalance makes Vzz more positive, but uneven p orbitals, which aren't counted, often outweigh it.", "At Hf and Si, a coarser mesh of k-points may change the gradient by up to a quarter, or by 0.04 × 10²¹ V/m² where it is small."]}, "run_times": {"this_property": ["r²SCAN single point with electric field gradients, 2 runs (14 atoms, spin-polarised): 35 s (504 k-points) and 39 s (1,078 k-points) on 16 vCPUs.", "r²SCAN single point (14 atoms, 512 k-points, spin-polarised): 47 s on 16 vCPUs (Intel Xeon).", "Together these used 32 vCPU-minutes."]}}